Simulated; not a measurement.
{"formula": "TlNpSe2Cl", "space_group": "P2_1/m", "property": "orbital make-up of the electronic states", "method": {"name": "r²SCAN+rVV10, with Löwdin's projections of the states", "program": "our DFT code", "known_error": "In our tests on 61 crystals, our DFT code and VASP agreed within 0.05 eV on a centre and 1 point on a share nine times in ten, but another choice of orbitals often changes a share by 10 to 60% of itself, and typically moves a centre by 0.1 eV, or by 0.3 for an early metal's d and 0.7 for a metal's p."}, "notes": ["Our DFT code projects the states on free atoms' orbitals, made orthogonal by Löwdin's method, and our own script averages over energy, so counts and shares are approximate.", "A shell's centre is the mean energy of the middle 80% of its filled states, over all its element's atoms, and its marks are the means around their 10% and 90% points. Its count includes its share of the bonds, so a formally empty shell has one too.", "Energies are from the valence-band top, and states are counted down to −12 eV, or −17 for Tl 6s, Tl 6p, Np 6d, Se 4p and Cl 3p. A shell may have gaps between its marks, so its centre is a mean and needn't be a level. Weight in a distant band can pull a mark far out, and the centre too.", "In reality the 5f states of Np are much changed by spin–orbit coupling and by correlation, which are left out, so their figures are only a rough guide.", "The shares of the highest filled and the lowest empty state are means over any states that are degenerate with them. Those within 0.3 eV can differ, since a flatter band nearby can outweigh that state.", "The rest of the states lies in shells that aren't named, such as most elements' outer s, or in no orbital, as between the atoms. Most metals' empty p shells aren't projected on, so their neighbours' counts and shares take in part of that weight.", "The d shell of Np is wide enough to take in part of the neighbours' states, so its weight in the filled states can be too high.", "These states are calculated without spin–orbit coupling, which would split Se 4p and Tl 6p.", "The remaining notes are on the crystal's structure and ground state.", "A partly filled 5f shell has several states in r²SCAN, and a calculation can end in one that is up to 0.1 eV per atom above the lowest, with another gap and another ranking of the magnetic orders.", "The ground state's moments on neptunium are the spins alone, without the orbital moments that spin–orbit coupling brings. The real moments on neptunium, and their order, may be quite different, or they may vanish.", "r²SCAN puts the filled 5f levels of neptunium too high and the empty ones too low, so the real gap may be much wider than r²SCAN's.", "With spin–orbit coupling a gap in r²SCAN+rVV10 is usually too narrow, so it needn't be nearer the real one than the gap without.", "r²SCAN+rVV10 can choose the wrong magnetic order, or give one to a crystal that really has none."], "caution": "The crystal's structure or ground state is in some doubt; see the notes after the results.", "values": {"filled_shells": {"Tl 6s": {"electrons_per_atom": 1.9, "centre_eV": -3.94, "lower_mark_eV": -5.3, "upper_mark_eV": -0.8}, "Tl 6p": {"electrons_per_atom": 0.8, "centre_eV": null, "lower_mark_eV": null, "upper_mark_eV": -0.9}, "Np 6d": {"electrons_per_atom": 2.2, "centre_eV": null, "lower_mark_eV": null, "upper_mark_eV": -1.2}, "Np 5f": {"electrons_per_atom": 3.9, "centre_eV": -0.89, "lower_mark_eV": -2.0, "upper_mark_eV": -0.3}, "Se 4p": {"electrons_per_atom": 4.4, "centre_eV": -1.78, "lower_mark_eV": -3.5, "upper_mark_eV": -0.6}, "Cl 3p": {"electrons_per_atom": 5.3, "centre_eV": -2.92, "lower_mark_eV": -3.9, "upper_mark_eV": -1.8}}, "shares_within_0.3_eV_of_the_valence_band_top_percent": {"Np 5f": 44, "Se 4p": 38, "Tl 6s": 6, "Cl 3p": 5, "Np 6d": 4, "Tl 6p": 3, "the rest": 1}, "shares_within_0.3_eV_of_the_conduction_band_bottom_percent": {"Np 5f": 85, "Se 4p": 6, "Np 6d": 4, "Cl 3p": 2, "Tl 6p": 1, "the rest": 2}, "shares_of_the_highest_filled_state_percent": {"Se 4p": 43, "Np 5f": 43, "Tl 6s": 4, "Cl 3p": 4, "Tl 6p": 3, "Np 6d": 2, "the rest": 1}, "shares_of_the_lowest_empty_state_percent": {"Np 5f": 90, "Np 6d": 3, "Se 4p": 2, "Tl 6p": 1, "Cl 3p": 1, "the rest": 2}}, "structure": {"cell": {"a": 8.747, "b": 4.145, "c": 8.922, "beta": 105.93}, "sites": [["Tl", "2e", 0.1884, 0.25, 0.2531], ["Np", "2e", 0.685, 0.25, 0.164], ["Se", "2e", 0.1165, 0.25, 0.8756], ["Se", "2e", 0.5402, 0.25, 0.8312], ["Cl", "2e", 0.7968, 0.25, 0.4625]], "relaxed_in": "r²SCAN+rVV10", "starting_structure": "a calculated one from the Alexandria database"}, "ground_state": {"method": "r²SCAN+rVV10", "program": "our DFT code", "energy_above_hull_meV_per_atom": 64, "magnetic_order": "antiferromagnetic"}, "notes_on_the_results": {"notes": ["Part of Tl 6p lies far down, among the s bands, which pull its lower mark down to −12.5 eV, and can pull its centre too, which comes out at −3.99 eV, so neither is given as a value.", "Part of Np 6d lies far down, among the s bands, which pull its lower mark down to −12.4 eV, and can pull its centre too, which comes out at −3.79 eV, so neither is given as a value.", "The remaining notes are on the crystal's structure and ground state.", "The crystal's relaxation moved far from the starting structure.", "The ground state's band edges weren't searched for again with spin–orbit coupling, so its gap with that may be too wide."]}, "run_times": {"this_property": ["Our DFT code, r²SCAN+rVV10 single point with density of states (20 atoms, 84 k-points, 392-point k-mesh for the density of states, spin-polarised): 12 min on 32 vCPUs (Intel Xeon)."]}}